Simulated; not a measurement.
{"formula": "Au3SbTe", "space_group": "R3m", "property": "band gap", "method": {"name": "HSE06, without phonons or spin–orbit coupling, but for the values that name the coupling", "program": "dft", "known_error": "In our tests HSE06 closed several narrow gaps, of up to 0.3 eV, and an optical one of 0.75 eV. A zero can also be false where the real crystal has a lower symmetry."}, "notes": ["The calculation keeps the crystal's symmetry, so it could miss a gap that needs orbitals or charges to order, or atoms to pair."], "structure": {"cell": {"a": 8.464, "c": 6.621}, "sites": [["Au", "9b", 0.1657, 0.8343, 0], ["Sb", "3a", 0, 0, 0.4386], ["Te", "3a", 0, 0, 0.8608]], "relaxed_in": "r²SCAN+rVV10", "starting_structure": "a calculated one from the Alexandria database"}, "values": {"band_gap_eV": 0.0, "band_gap_with_spin_orbit_eV": 0.0}, "ground_state": {"method": "r²SCAN+rVV10", "program": "dft", "energy_above_hull_meV_per_atom": 131, "band_gap_eV": 0.0, "band_gap_with_spin_orbit_eV": 0.0, "magnetic_order": "none"}, "notes_on_the_results": {"notes": ["The valence and conduction bands overlap, by at least 0.17 eV.", "When HSE06 is made self-consistent with spin–orbit coupling, any gap is still under 0.05 eV."]}, "run_times": {"this_property": ["HSE06 single point with band energies (5 atoms, 5×5×5 k-mesh, bands at 5 k-points): 27 s on 16 vCPUs (AMD EPYC).", "HSE06+SOC single point with band energies (5 atoms, 5×5×5 k-mesh, bands at 2 k-points): 3.7 min on 16 vCPUs (AMD EPYC).", "Together these used 66 vCPU-minutes."]}}